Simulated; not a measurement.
{"formula": "RbLiScBr5", "space_group": "C2/c", "property": "relaxed structure and formation energy", "method": {"name": "r²SCAN+rVV10", "program": "dft"}, "notes": ["The hull is built from a list of measured and predicted phases of these elements, in the same method. Most of those were relaxed by a learned potential and then loosely by DFT, which in a few left the potential's cell as it was.", "In our tests the cohesive energies of 22 transition metals missed by 0.4 eV per atom on average, and a compound carries its elements' errors in proportion.", "A label such as Br1 counts that element's sites, in the structure's order.", "The formation energy is relative to bcc Rb, bcc Li, hcp Sc (ferromagnetic in r²SCAN+rVV10, unlike the real metal; the moments lower that metal by about 40 meV per Sc atom) and solid Br₂.", "Our list of phases has no other structure of this formula, so none was compared.", "The gap of a halide in r²SCAN+rVV10 is typically 25 to 35% too narrow, by our tests."], "structure": {"cell": {"a": 8.838, "b": 12.197, "c": 9.927, "beta": 109.83}, "sites": [["Rb", "4e", 0, 0.3528, 0.25], ["Li", "4e", 0, 0.6866, 0.25], ["Sc", "4a", 0, 0, 0], ["Br", "4e", 0, 0.0753, 0.25], ["Br", "8f", 0.1079, 0.1958, 0.5996], ["Br", "8f", 0.2007, 0.4293, 0.9475]], "relaxed_in": "r²SCAN+rVV10", "before_relaxation": {"source": "a calculated one from the Alexandria database", "space_group": "C2/c", "cell": {"a": 9.248, "b": 12.565, "c": 10.277, "beta": 112.94}, "sites": [["Rb", "4e", 0, 0.3414, 0.25], ["Li", "4e", 0, 0.6937, 0.25], ["Sc", "4a", 0, 0, 0], ["Br", "4e", 0, 0.0652, 0.25], ["Br", "8f", 0.0988, 0.195, 0.5954], ["Br", "8f", 0.2046, 0.4351, 0.9257]]}}, "values": {"formation_energy_eV_per_atom": -1.894, "energy_above_hull_meV_per_atom": 43, "cohesive_energy_eV_per_atom": 3.65, "band_gap_eV": 3.32, "gap_is_direct": true, "least_direct_gap_eV": 3.32, "density_g_per_cm3": 3.54, "volume_Å3_per_atom": 31.46, "magnetic_order": "none", "dimensions_of_bonding": 3, "is_polar": false, "nearest_neighbours_Å": {"Li–Br": 2.48, "Sc–Br": 2.64, "Rb–Br": 3.33}, "neighbours": {"Rb": "9 Br at 3.33 to 4.08 Å and 1 Li at 4.07 Å", "Li": "4 Br (2 at 2.48 and 2 at 2.57 Å) [LiBr₄ tetrahedron, angles 100 to 118°]", "Sc": "6 Br (2 at 2.64, 2 at 2.65 and 2 at 2.66 Å) [ScBr₆ octahedron, angles 86 to 94°]", "Br1": "2 Sc at 2.65 Å (139° apart) and 1 Rb at 3.38 Å", "Br2": "1 Li at 2.48 Å, 1 Sc at 2.64 Å and 2 Rb at 3.33 and 3.79 Å", "Br3": "1 Li at 2.57 Å, 1 Sc at 2.66 Å and 2 Rb at 3.42 and 4.08 Å"}, "lowest_mixture_of_other_formulas": [{"formula": "Rb3Sc2Br9", "space_group": "P6_3/mmc", "share_of_atoms": 0.583, "formation_energy_eV_per_atom": -2.017, "structure_is_from": "the Materials Project"}, {"formula": "LiBr", "space_group": "Fm-3m", "share_of_atoms": 0.25, "formation_energy_eV_per_atom": -1.736, "structure_is_from": "the Materials Project"}, {"formula": "ScBr3", "space_group": "R-3", "share_of_atoms": 0.167, "formation_energy_eV_per_atom": -1.954, "structure_is_by_analogy": true}], "energy_above_that_mixture_meV_per_atom": 43}, "notes_on_the_results": {"notes": ["DFT reaches this structure both by itself and after a learned potential has taken the relaxation's first steps. No distortion of lower symmetry was looked for, except any that an order of spins or orbitals brings, so the crystal may be unstable against one.", "Through its 4 Br, Li shares corners with 4 Sc. Through its 6 Br, Sc shares corners with 4 Li and 2 Sc (Sc–Br–Sc 139°). That count leaves out Rb.", "No moments survive from a start with parallel spins.", "The band gap is direct, at a point near k = (0, 0.22, 0). The conduction bands are as low at Γ, to within 0.01 eV. Here k is in the reciprocal axes of the conventional cell."], "on_the_method": {"known_error": "On compounds with a large volume per atom in our tests, it missed measured formation enthalpies by 0.06 eV per atom and volumes by 1.7% on average. Its competing phases and elements may have used any of our builds. Put on one zero, their energies agreed within 0.13 meV per atom in nine of ten, but about one magnetic run in fifty ended in another state."}}, "run_times": {"relaxation_and_ground_state": ["The learned potential PET-MAD, first guess at the structure, which DFT may not use (16 atoms): 21 s on 4 vCPUs (AMD EPYC).", "r²SCAN+rVV10 single point, 3 runs (16 atoms): from 8 s to 15 s (both of those: 3×3×3 k-mesh, spin-polarised) on 16 vCPUs (Intel Xeon), summing to 31 s.", "r²SCAN+rVV10 relaxation, 2 runs (16 atoms, 5 steps): 9 s (16 k-points) and 11 s (3×3×3 k-mesh) on 16 vCPUs (Intel Xeon).", "r²SCAN+rVV10 single point with band energies, 2 runs (16 atoms, 3×3×3 k-mesh): 7 s (bands at 16 k-points) and 9 s (bands at 55 k-points) on 16 vCPUs (Intel Xeon).", "Together these used 19 vCPU-minutes."]}}